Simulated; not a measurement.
{"formula": "BaSr2As4", "space_group": "Fdd2", "property": "Seebeck coefficient against doping and temperature", "of": {"carriers": "holes"}, "method": {"name": "Boltzmann equation at a constant relaxation time, on HSE06's bands with spin–orbit coupling, as our own script fitted them to its levels and r²SCAN's", "program": "The DFT code and BoltzTraP2 26.3.1", "known_error": "In our tests on 16 doped crystals with gaps under 1 eV in r²SCAN, it missed 66 measured coefficients by 20 μV/K in the median, and nine in ten by under 70. Our checks add no k-points between the lines that a note describes, so a value can occasionally be off by several times what they show, above all where many bands cross near an edge, as in a supercell."}, "notes": ["Each mass is that of one parabolic band with as many holes and the same conductivity or Seebeck coefficient. Those are of the holes alone, and count the undoped crystal's own among them.", "The values without an axis are for grains of all orientations side by side.", "While one sign of carrier conducts, the coefficient depends on how the relaxation time changes with energy, and not on its length. The second set of values has scattering in proportion to the density of states, which in doped crystals missed measurements by more, nearly always falling short, and sometimes had the wrong sign.", "The highest power factor is sought among the dopings of 10¹⁷ to 10²¹ per cm³ that give the coefficient the carriers' own sign, and leave the Fermi level within 0.5 eV of the gap.", "Doping only moves the Fermi level in the static crystal's bands, which is crude at 10²¹ per cm³. Phonon drag and polarons are left out, and whether the crystal can be so doped or so heated isn't calculated."], "caution": "Some of these results are doubtful; see the notes after them.", "values": {"net_doping_per_cm3": [1e+18, 1e+19, 1e+20, 1e+21], "seebeck_coefficient_microvolt_per_K": {"300 K": [634, 436, 242, 75], "600 K": [710, 512, 314, 127], "900 K": [501, 547, 352, 158]}, "seebeck_coefficient_with_scattering_by_density_of_states_microvolt_per_K": {"300 K": [572, 375, 191, 59], "600 K": [671, 474, 279, 102], "900 K": [-127, 498, 321, 130]}, "seebeck_coefficient_by_axis_microvolt_per_K": {"a": {"300 K": [627, 429, 236, 80], "600 K": [713, 514, 318, 136], "900 K": [458, 552, 358, 165]}, "b": {"300 K": [633, 435, 240, 73], "600 K": [707, 509, 311, 124], "900 K": [458, 546, 352, 160]}, "c": {"300 K": [645, 447, 252, 70], "600 K": [706, 508, 310, 114], "900 K": [592, 539, 342, 145]}}, "conductivity_over_relaxation_time_1e18_per_ohm_m_s": {"300 K": [0.019, 0.19, 1.9, 14], "600 K": [0.015, 0.14, 1.4, 12], "900 K": [0.015, 0.12, 1.2, 10]}, "conductivity_over_relaxation_time_by_axis_1e18_per_ohm_m_s": {"a": {"300 K": [0.031, 0.31, 2.9, 20], "600 K": [0.023, 0.23, 2.2, 19], "900 K": [0.024, 0.19, 1.9, 17]}, "b": {"300 K": [0.0069, 0.069, 0.66, 4.7], "600 K": [0.0051, 0.051, 0.5, 4.1], "900 K": [0.0052, 0.041, 0.4, 3.5]}, "c": {"300 K": [0.02, 0.2, 2.0, 16], "600 K": [0.016, 0.16, 1.5, 13], "900 K": [0.014, 0.12, 1.2, 10]}}, "undoped_seebeck_coefficient_microvolt_per_K": {"600 K": -533, "900 K": -396}, "undoped_seebeck_coefficient_with_scattering_by_density_of_states_microvolt_per_K": {"600 K": -910, "900 K": -609}, "undoped_seebeck_coefficient_by_axis_microvolt_per_K": {"a": {"600 K": -642, "900 K": -438}, "b": {"600 K": -567, "900 K": -466}, "c": {"600 K": -136, "900 K": -230}}, "undoped_conductivity_over_relaxation_time_1e18_per_ohm_m_s": {"600 K": 0.0002, "900 K": 0.013}, "undoped_conductivity_over_relaxation_time_by_axis_1e18_per_ohm_m_s": {"a": {"600 K": 0.00042, "900 K": 0.024}, "b": {"600 K": 7.4e-05, "900 K": 0.005}, "c": {"600 K": 0.00012, "900 K": 0.0083}}, "undoped_carriers_of_each_sign_per_cm3": {"600 K": 3200000000000000.0, "900 K": 2.3e+17}, "fermi_level_below_the_valence_band_top_eV": {"300 K": [-0.13, -0.07, 0.0, 0.1], "600 K": [-0.32, -0.2, -0.07, 0.08], "900 K": [-0.52, -0.34, -0.16, 0.04]}, "conductivity_mass_in_electron_masses": {"300 K": [1.5, 1.5, 1.5, 2.1], "600 K": [1.9, 1.9, 2.0, 2.4], "900 K": [2.4, 2.4, 2.4, 2.8]}, "seebeck_mass_in_electron_masses": {"300 K": [3.0, 3.0, 3.0, 2.6], "600 K": [2.7, 2.7, 2.7, 2.4], "900 K": [2.4, 2.4, 2.4, 2.2]}, "highest_power_factor_over_relaxation_time_1e10_W_per_m_K2_s": {"300 K": 12, "600 K": 21, "900 K": 26}, "doping_at_that_power_factor_per_cm3": {"300 K": 2e+20, "600 K": 5e+20, "900 K": 7e+20}, "seebeck_coefficient_at_that_power_factor_microvolt_per_K": {"300 K": 172, "600 K": 177, "900 K": 186}, "gap_of_these_bands_eV": 1.11}, "structure": {"cell": {"a": 14.885, "b": 18.065, "c": 6.208}, "sites": [["Ba", "8a", 0, 0, 0], ["Sr", "16b", 0.0024, 0.166, 0.4804], ["As", "16b", 0.0819, 0.3278, 0.5015], ["As", "16b", 0.087, 0.4971, 1.0029]], "relaxed_in": "r²SCAN+rVV10", "starting_structure": "a calculated one, made by putting other elements into a structure from the Materials Project or the Crystallography Open Database and relaxing it with the learned potential PET-OMat"}, "ground_state": {"method": "r²SCAN+rVV10", "program": "dft", "energy_above_hull_meV_per_atom": 12, "magnetic_order": "none"}, "notes_on_the_results": {"notes": ["The bands are r²SCAN's, corrected by a fit to HSE06's own levels at 36 k-points. Near the edges the fit misses a point that is left out of it by about 6 meV, on average.", "The bands have a gap of 1.11 eV, against a gap of 0.81 eV in r²SCAN with spin–orbit coupling.", "Within 0.3 eV of their top, the valence bands have maxima at a point near k = (0, 0, 0.42) (2 valleys), at a point near k = (0.22, 1, 0.36) (4 valleys, in one spin–orbit branch, 0.02 eV lower), at a point near k = (0, 1, 0.28) (2 valleys, in one spin–orbit branch, 0.10 eV lower), at a point near k = (0, 1, 0.25) (2 valleys, in one spin–orbit branch, 0.15 eV lower) and further off at other points. Here k is in the reciprocal axes of the conventional cell. Valleys with a barrier of under 15 meV between them count as one. Where the coupling parts the spins, a valley that is named for a point may lie beside it. Where two bands cross, the interpolation can make the crossing look like a valley.", "The sums count the calculated bands' states within 1.2 eV of the band edges, with BoltzTraP2's limit on the Fermi function's argument (fd._FD_XMAX) set to 60. For the second set, our script finds the mean squared velocity at each energy in bins of 0.005 meV, on up to eight randomly shifted k-meshes.", "BoltzTraP2 interpolated the bands from 986 k-points that symmetry leaves distinct, and misses further points near the edges by about 1 meV. The crystal's lattice planes lie up to 9.0 Å apart, so each k-point near a band edge was put on a line of 16 across the zone, at right angles to those planes. As a check, the sums were repeated with lines of half as many, and with a Fourier series that is smoother from one line to the next, each time with other random shifts. That changes the given tables of Seebeck coefficients and conductivities by 2% or less, with a coefficient's size taken as at least 86 μV/K and at most 500.", "The undoped crystal's own electrons and holes change the coefficient by 10 μV/K or more up to 10¹⁸ per cm³ at 900 K, and the second set's often at heavier doping and lower temperature too. Those values hang on the gap, and on giving electrons and holes the same relaxation time.", "The undoped values hang on the gap, and the coefficient above all on the assumption that electrons and holes have the same relaxation time. At 600 K they hold only for a perfect crystal, since a real one's defects can outnumber so few carriers. At 300 K so few carriers cross the gap that they aren't given.", "The remaining notes are on the crystal's structure and ground state.", "At its size, the gap in r²SCAN+rVV10 is typically 20 to 40% too narrow, by our tests, and can be under half the real one."]}, "run_times": {"this_property": ["r²SCAN single point, 2 runs (14 atoms): 13 s (24 k-points) and 37 s (96 k-points) on 4 vCPUs (AMD EPYC).", "r²SCAN single point with band energies, 2 runs (14 atoms, 75 k-points): 11 s (bands at 29 k-points) and 30 s (bands at 89 k-points) on 16 vCPUs (AMD EPYC).", "r²SCAN+SOC single point with band energies, 8 runs (14 atoms, 48 k-points): from 29 s (bands at 9 k-points) to 1.7 min (bands at 66 k-points) on 16 vCPUs, summing to 10 min.", "Gaussian-process model of a hybrid's correction to the bands, 3 runs: 2 s each on 4 vCPUs, summing to 6 s.", "HSE06+SOC single point with band energies, 4 runs (14 atoms, 12 k-points, light settings): from 80 s (bands at 6 k-points) to 3.9 min (bands at 9 k-points) on 32 vCPUs, summing to 9.0 min.", "r²SCAN+SOC single point with band energies, 8 runs (14 atoms, 48 k-points): from 2.6 min to 5.1 min (both of those: bands at 85 k-points) on 16 vCPUs (Intel Xeon), summing to 29 min.", "BoltzTraP2, band interpolation and Boltzmann transport, 3 runs (14 atoms, 22 bands): from 23 s (986 irreducible k-points) to 31 s (510 irreducible k-points) on 4 vCPUs (AMD EPYC), summing to 78 s.", "BoltzTraP2, band interpolation and search for valleys (14 atoms, 22 bands, 307 irreducible k-points): 9 s on 4 vCPUs (AMD EPYC).", "Together these used 16 vCPU-hours."]}}